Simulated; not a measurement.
{"formula": "Ba8Rh2F", "space_group": "C2/m", "property": "one free layer's structure and bands, and the energy to peel it off the crystal", "method": {"name": "r²SCAN+rVV10", "program": "dft", "known_error": "Layers with moments or a Hubbard U are all but untested against measurement, and in our tests of r²SCAN+rVV10 on others its exfoliation energies lay within the wide scatter of measurements for three crystals and 35% under the one measurement for a fourth, and of gapless layers only graphene has been compared, whose work function it put 0.3 eV too low."}, "notes": ["The layer's values leave out spin–orbit coupling.", "r²SCAN can give a metal moments that the real one lacks, so the layer's may be false, and so may the bands that it has with them.", "The layer was relaxed with about 14 Å of vacuum between its images, keeping its symmetry, and wasn't tested for distortions or unstable vibrations. Its cell is converged to about 0.3% by its stress, with any steps made between relaxations in fixed cells.", "The space group and the ground state are the bulk crystal's, as are the sizes of the errors in the later notes, though their warnings about the method hold for the layer too."], "caution": "Some of these results are doubtful; see the notes after them.", "structure": {"free_layer": {"layer_group_in_its_standard_setting": "c2/m11", "cell": {"a": 8.712, "b": 8.712, "gamma": 115.71}, "columns": ["element", "x", "y", "height_Å"], "atoms": [["Ba", 0.6139, 0.3861, -2.188], ["Ba", 0.1068, 0.8932, -1.968], ["Ba", 0.1004, 0.3912, -1.323], ["Ba", 0.6088, 0.8996, -1.323], ["Ba", 0.3912, 0.1004, 1.323], ["Ba", 0.8996, 0.6088, 1.323], ["Ba", 0.8932, 0.1068, 1.968], ["Ba", 0.3861, 0.6139, 2.188], ["Rh", 0.7399, 0.2601, -0.033], ["Rh", 0.2601, 0.7399, 0.033], ["F", 0.0, 0.0, 0.0]], "relaxed_in": "r²SCAN+rVV10"}, "bulk_crystal": {"cell": {"a": 14.64, "b": 9.155, "c": 7.393, "beta": 92.32}, "sites": [["Ba", "4i", 0.118, 0, 0.2753], ["Ba", "4i", 0.3757, 0, 0.6907], ["Ba", "8j", 0.1369, 0.2394, 0.8273], ["Rh", "4i", 0.2624, 0, 0.0002], ["F", "2a", 0, 0, 0]], "relaxed_in": "r²SCAN+rVV10", "starting_structure": "a calculated one from the Alexandria database"}}, "values": {"exfoliation_energy_meV_per_Å2": 36.1, "exfoliation_energy_meV_per_atom": 220, "layer_band_gap_eV": 0.0, "layer_states_at_fermi_level_per_eV_per_atom": 0.58, "layer_work_function_eV": 2.52, "layer_magnetic_order": "ferromagnetic", "layer_net_moment_μB_per_formula_unit": 0.81, "layer_thickness_between_outermost_nuclei_Å": 4.38, "layer_strain_when_freed_percent": {"least": 0.8, "greatest": 1.3}, "layer_spacing_in_the_crystal_Å": 7.39, "shortest_contact_between_layers_Å": 4.51}, "ground_state": {"method": "r²SCAN+rVV10", "program": "dft", "energy_above_hull_meV_per_atom": 80, "magnetic_order": "none"}, "notes_on_the_results": {"notes": ["Those differ slightly, which adds to the error of any difference between the runs, and can by itself fail a check.", "Unlike the crystal, the free layer has moments, from a start with parallel spins, which alone was tried.", "The shortest contact between the crystal's layers is Ba–Ba, which may be partly a chemical bond, unlike those in the van der Waals crystals of our tests."]}, "run_times": {"this_property": ["r²SCAN+rVV10 single point, 10 runs (11 atoms): from 19 s to 48 s (both of those: 441 k-points) on 16 vCPUs (AMD EPYC), summing to 5.8 min.", "r²SCAN+rVV10 single point, 3 runs (11 atoms, 49 k-points, cell with vacuum): from 42 s to 2.9 min (spin-polarised) on 16 vCPUs (AMD EPYC), summing to 6.1 min.", "r²SCAN+rVV10 relaxation in a fixed cell, 3 runs (11 atoms, 49 k-points, spin-polarised, cell with vacuum): from 12 min to 15 min (both of those: 8 steps) on 16 vCPUs, summing to 40 min.", "r²SCAN+rVV10 relaxation in a fixed cell, 4 runs (11 atoms, 49 k-points, spin-polarised, cell with vacuum, 4 steps): 62 to 76 s each on 16 vCPUs, summing to 4.6 min.", "r²SCAN+rVV10 single point with band energies (11 atoms, 49 k-points, bands at 73 k-points, spin-polarised, cell with vacuum): 86 s on 16 vCPUs (AMD EPYC).", "Together these used 15 vCPU-hours."]}}